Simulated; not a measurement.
{"formula": "Dy2O3", "space_group": "P-3m1", "property": "orbital make-up of the electronic states", "method": {"name": "r²SCAN, with Löwdin's projections of the states", "program": "our DFT code", "known_error": "In our tests on 61 crystals, our DFT code and VASP agreed within 0.05 eV on a centre and 1 point on a share nine times in ten, but another choice of orbitals often changes a share by 10 to 60% of itself, and typically moves a centre by 0.1 eV, or by 0.3 for an early metal's d and 0.7 for a metal's p."}, "notes": ["Our DFT code projects the states on free atoms' orbitals, made orthogonal by Löwdin's method, and our own script averages over energy, so counts and shares are approximate.", "A shell's centre is the mean energy of the middle 80% of its filled states, over all its element's atoms, and its marks are the means around their 10% and 90% points. Its count includes its share of the bonds, so a formally empty shell has one too.", "What a shell has below the lowest energy that is counted, as in the 2s bands of N, O and F, is left out, so its count can be short.", "Energies are from the valence-band top, and states are counted down to −12 eV. A shell may have gaps between its marks, so its centre is a mean and needn't be a level. Weight in a distant band can pull a mark far out, and the centre too.", "The shares of the highest filled and the lowest empty state are means over any states that are degenerate with them. Those within 0.3 eV can differ, since a flatter band nearby can outweigh that state.", "The rest of the states lies in shells that aren't named, such as most elements' outer s, or in no orbital, as between the atoms. Most metals' empty p shells aren't projected on, so their neighbours' counts and shares take in part of that weight.", "The d shell of Dy is wide enough to take in part of the neighbours' states, so its weight in the filled states can be too high.", "The remaining notes are on the crystal's structure and ground state.", "Dy is calculated as trivalent, with its 4f electrons held in the core, so their moment and levels are left out. Its PAW file is pslibrary's, regenerated with an added f projector that was set by agreement with VASP.", "The gap in r²SCAN is usually too narrow, but the 4f levels that are left out, above all Pr's and Tb's, can really lie inside a wide gap, and make the real one narrower still."], "caution": "The crystal's structure or ground state is in some doubt; see the notes after the results.", "structure": {"cell": {"a": 3.656, "c": 5.808}, "sites": [["Dy", "2d", "1/3", "2/3", 0.2491], ["O", "1a", 0, 0, 0], ["O", "2d", "1/3", "2/3", 0.6459]], "relaxed_in": "r²SCAN", "starting_structure": "a calculated one from the Open Quantum Materials Database"}, "values": {"filled_shells": {"Dy 5d": {"electrons_per_atom": 1.2, "centre_eV": -2.41, "lower_mark_eV": -3.4, "upper_mark_eV": -1.0}, "O 2p": {"electrons_per_atom": 4.9, "centre_eV": -1.73, "lower_mark_eV": -3.1, "upper_mark_eV": -0.5}}, "shares_within_0.3_eV_of_the_valence_band_top_percent": {"O 2p": 95, "Dy 5d": 3, "the rest": 2}, "shares_within_0.3_eV_of_the_conduction_band_bottom_percent": {"Dy 5d": 84, "O 2p": 14, "the rest": 3}, "shares_of_the_highest_filled_state_percent": {"O 2p": 97, "Dy 5d": 1, "the rest": 2}, "shares_of_the_lowest_empty_state_percent": {"Dy 5d": 86, "O 2p": 11, "the rest": 3}}, "ground_state": {"method": "r²SCAN", "program": "our DFT code", "energy_above_hull_meV_per_atom": 44, "magnetic_order_without_4f_moments": "none"}, "notes_on_the_results": {"notes": ["The remaining notes are on the crystal's structure and ground state.", "The crystal lies 44 meV per atom above another structure of this formula, one from the Materials Project in space group Ia-3."]}, "run_times": {"this_property": ["Our DFT code, r²SCAN single point with density of states (5 atoms, 320 k-points, 3,240-point k-mesh for the density of states): 11 s on 4 vCPUs (AMD EPYC)."]}}